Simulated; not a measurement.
{"film": "amorphous InGaZnO₄ of low density (4.75 g/cm³)", "defect": "an oxygen vacancy", "method": "Plane-wave PAW DFT in VASP 6.6.1, with the potentials In_d, Ga_d_GW, Zn, O and H, at 450 eV, in a periodic amorphous cell of about 72 metal atoms, made self-consistent at the one k-point (¼, ¼, ¼). Each run begins with a rough one in PBEsol, which in a charged cell gives a BRMIX warning, as it starts from neutral atoms. Every run is a single point at a structure that r²SCAN relaxed in our DFT code, in a cell that a learned potential had quenched. A defect's structure is a minimum from a search about one site. It needn't be the lowest there, nor its charge the stable one. The cell has one defect for about 100 O, and a uniform background cancels any charge. Its O are matched to the perfect film's by the least movement, which also names any vacant site, and a distance from the defect is from the nearest of that site and its H. r²SCAN and LAK are meta-GGAs, and HSE06 is a screened hybrid. A shift is a core electron's binding energy, as XPS sees it, less its element's mean in the perfect cell. An initial-state shift has no hole, and is that of the depth of r²SCAN's 1s level, for the metals too. A shift with the hole comes from the cost in total energy of taking an electron from one atom's O 1s, In 3d, Ga 2p or Zn 2p shell and out of the cell, while the valence electrons relax, without spin, and the atoms and the other core electrons are held. That cost less the 1s level's depth is set against its mean over eight O, or two atoms of that metal, drawn at random from the perfect cell, and the difference is added to the initial-state shift. A defect's cell is aligned with the perfect one on the levels of the half of the atoms that lie furthest from the defect. The atoms described are any hydroxyl's O, the nearest metal to any H on metal and, where electrons are trapped, the nearby metal or pair of metals whose spheres gain most s electrons in r²SCAN. Beside an H, those must also match the metals that hold the electrons in our DFT code. If that leaves no O or no metal, the most changed one is added, which is that within 4 Å whose 1s level the defect moves most, up or down. In, Ga and Zn count as bonded to O within 2.65, 2.35 and 2.5 Å, and to H within 2.45, 2.2 and 2.25, and H to O within 1.3.", "film's_making": "The film is modelled by 8 cubic, periodic and stoichiometric cells of 168 atoms, with no surface and no hydrogen of their own. A learned potential cooled each from a melt, at 10 K/ps from 1,900 to 700 K, in a swollen box that it then released, which left it less dense, with wider voids. r²SCAN relaxed the cells to zero pressure, though a cube keeps a shear stress of about 1 GPa, and aged them: it put a vacancy (neutral, and +2) or a proton at each O, or a hydride beside each metal atom, relaxed, undid that and relaxed again, and kept any form that was over 0.04 eV lower with no O–O or metal–metal bond. A wider search can still find lower ones. A sputtered or ALD film isn't made so, and its structure may differ.", "known_errors": "An initial-state shift can have the wrong sign beside a defect: in our first 450 or so defects, r²SCAN's hole added 0.4 to 1.0 eV at a hydroxyl, and took 0.3 to 1.0 eV from a metal with trapped electrons, 0.2 ± 0.1 from a hydride's metal and 0.1 ± 0.2 from an O beside a vacancy. Beside a charged defect that was alone, with no free carriers, the shifts would be roughly 0.2 eV higher for each positive charge and lower for each negative one, which can be 100% of them, and that isn't added. The few drawn atoms leave the zero of the shifts with a hole unsure by about 0.04 eV, or 8% of a shift of 0.5 eV. In five defects' cells, a cutoff of 600 eV or four k-points moved r²SCAN's shifts by at most 0.01 eV, or 2% of their mean size. Between gases, such shifts were within about 5% of those of PySCF with all electrons, though each metal had only two or three gases. No larger cell was tried, and no second code has repeated a film.", "lab_check": "Against hydroxyls' measured O 1s shifts in eight crystalline hydroxides and oxyhydroxides, r²SCAN's were 14% (0.16 eV) off on average, mostly too small, which passes our bar of 25%. LAK's and HSE06's were 12% off. In amorphous InGaZnO₄, ZnGa₂O₄ and ZnAl₂O₄, seven separations of O 1s from a metal's line, less the same in that metal's own oxide, were 92% (0.23 eV) off in r²SCAN, which misses that bar, though the sources themselves scatter by 0.1 to 0.3 eV. The shifts of metal–metal bonds in GaSe and InSe had the right sign and were 33% too small, but are too few for a test. No shift at a vacancy or a hydride was checked.", "series": "XPS shifts: oxygen vacancies in amorphous InGaZnO₄ of low density (4.75 g/cm³)", "cell": {"name": "cell 7, site 124", "atoms_with_no_defect": "In24 Ga24 Zn24 O96", "side_Å": 13.74, "film's_density_g/cm³": 4.75}, "charge": "0", "metals_about_the_vacant_site_in_the_perfect_film": "In3Ga", "atoms_within_4_Å_of_the_defect_or_described_below,_by_their_numbers_in_this_cell,_xyz_in_Å": "the vacant site: 0.00 0.00 0.00; O 115: -1.71 -0.13 -0.55; In 0: -1.00 0.68 1.62; Ga 40: -0.58 -1.22 -1.52; In 12: 1.55 -0.50 1.55; In 1: 1.57 1.42 -1.37; O 94: 0.87 -0.38 -2.41; O 143: 2.66 -0.12 -0.31; O 77: 0.05 -2.71 -0.67; O 90: -0.11 2.62 -1.07; O 125: -2.07 -1.48 1.98; O 72: 2.05 2.59 0.38; O 159: -0.65 2.96 1.65; Zn 71: -0.64 -2.87 1.86; O 136: 1.33 -2.67 1.84; Zn 49: 2.62 -1.25 -2.08; In 14: -3.37 -1.35 0.28; Ga 37: 0.48 3.62 0.40; O 138: -1.59 -1.56 -3.03; Zn 64: -3.31 1.22 -1.36; O 109: -0.68 0.50 3.82; O 155: -2.68 1.63 2.43", "atoms": [{"line": "O 1s of atom 109", "is": "the most changed O within 4 Å", "neighbours_(and_how_many_O_each_metal_has)": "Zn at 1.82 Å (3 O), In at 2.10 Å (5 O), In at 2.23 Å (5 O)", "from_the_defect_Å": 3.91, "in_the_perfect_film": "Zn at 1.82 Å (3 O), In at 2.07 Å (6 O), In at 2.12 Å (5 O)", "moved_from_there_Å": 1.33, "initial-state_shift_in_r²SCAN_eV": -0.66, "of_which_the_change_from_the_perfect_film_eV": -0.31, "shift_with_the_hole_eV": {"r²SCAN": -1.01, "LAK": -1.04, "HSE06": -1.06}}, {"line": "In 3d of atom 12", "is": "a metal with a share of the trapped electrons", "neighbours": "O at 2.20, 2.21 and 2.22 Å; nearest metal In at 2.81 Å", "from_the_defect_Å": 2.24, "in_the_perfect_film": "O at 2.12, 2.15, 2.17, 2.21 and 2.24 Å; nearest metal Zn at 3.10 Å", "moved_from_there_Å": 0.08, "s_electrons_gained_in_r²SCAN": 0.19, "initial-state_shift_in_r²SCAN_eV": 0.84, "of_which_the_change_from_the_perfect_film_eV": 0.33, "shift_with_the_hole_eV": {"r²SCAN": 0.2, "LAK": 0.28, "HSE06": 0.18}}, {"line": "In 3d of atom 0", "is": "a metal with a share of the trapped electrons", "neighbours": "O at 2.10, 2.23, 2.31, 2.43 and 2.45 Å; nearest metal In at 2.81 Å", "from_the_defect_Å": 2.02, "in_the_perfect_film": "O at 2.07, 2.10, 2.12, 2.18, 2.23 and 2.57 Å; nearest metal Ga at 3.17 Å", "moved_from_there_Å": 0.44, "s_electrons_gained_in_r²SCAN": 0.08, "initial-state_shift_in_r²SCAN_eV": 0.24, "of_which_the_change_from_the_perfect_film_eV": 0.49, "shift_with_the_hole_eV": {"r²SCAN": -0.34, "LAK": -0.29, "HSE06": -0.42}}], "other_atoms_within_4_Å": {"columns": "the atom (and its neighbours), its distance from the defect in Å, its initial-state shift in r²SCAN, and the change in that from the perfect film, in eV", "rows": ["O 115 (In2GaZn, was InGaZn2) 1.80 0.11 -0.13", "Ga 40 (4 O, was 5 O) 2.03 -0.15 -0.17", "In 1 (5 O, was 6 O) 2.52 0.03 0.23", "O 94 (In2GaZn) 2.59 0.37 0.10", "O 143 (In2Zn2) 2.68 0.31 0.06", "O 77 (In2Ga) 2.79 0.04 0.20", "O 90 (InGa2) 2.83 -0.04 0.21", "O 125 (In2Zn2) 3.23 0.09 -0.09", "O 72 (InGa2) 3.32 -0.24 -0.11", "O 159 (In2Ga) 3.45 -0.47 -0.15", "Zn 71 (4 O) 3.48 0.23 0.06", "O 136 (In2Zn2) 3.51 0.46 -0.06", "Zn 49 (4 O) 3.57 0.29 0.00", "In 14 (6 O) 3.64 0.23 -0.15", "Ga 37 (4 O) 3.67 -0.72 -0.02", "O 138 (InGaZn, was In2GaZn) 3.76 -0.19 0.00", "Zn 64 (4 O) 3.78 -0.11 -0.07", "O 155 (In3Ga) 3.97 -0.39 -0.09"]}, "initial-state_shifts_in_r²SCAN_of_the_cell's_95_O": {"mean_change_from_the_perfect_film_of_the_12_within_4_Å_eV": -0.03, "greatest_eV": {"here": 0.86, "at_the_same_sites_in_the_perfect_film": 0.76}, "number_over_+0.8_eV": {"here": 1, "at_the_same_sites_in_the_perfect_film": 0}}, "mean_seconds_for_one_hole_on_16_vCPUs,_with_the_last_two_starting_from_r²SCAN's_orbitals": {"the start in PBEsol": 332, "r²SCAN": 504, "LAK": 529, "HSE06": 3020}, "run_times": ["r²SCAN ground state, with core levels and field gradients, in VASP, 2 runs (167 to 168 atoms): 711 to 931 s each on 16 vCPUs (AMD EPYC).", "single points with a core hole in r²SCAN, then LAK, then HSE06, in VASP, 3 runs (167 atoms): 3,782 to 4,876 s each on 16 vCPUs (AMD EPYC).", "LAK ground state, with core levels and field gradients, in VASP (167 atoms): 1,089 s on 16 vCPUs (AMD EPYC).", "HSE06 ground state, with core levels and field gradients, in VASP (167 atoms): 2,818 s on 16 vCPUs (Intel Xeon)."]}